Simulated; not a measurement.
{"formula": "PdPt3", "space_group": "Cmmm", "property": "relaxed structure and formation energy", "method": {"name": "r²SCAN", "program": "dft", "known_error": "On alloys and other crystals with few anions or none in our tests, it missed measured formation enthalpies by 0.05 eV per atom and volumes by 1.5% on average. Its competing phases and elements may have used any of our builds. Put on one zero, their energies agreed within 0.13 meV per atom in nine of ten, but about one magnetic run in fifty ended in another state."}, "notes": ["A learned potential took the relaxation's first steps, and DFT finished it. No distortion of lower symmetry was looked for, except any that an order of spins or orbitals brings, so the crystal may be unstable against one.", "The values with spin–orbit coupling rest on a further run, with no atom moved and the spins started along c. All the others leave it out.", "The hull is built from a list of measured and predicted phases of these elements, in the same method. Most of those were relaxed by a learned potential and then loosely by DFT, which in a few left the potential's cell as it was.", "In our tests the cohesive energies of 22 transition metals missed by 0.4 eV per atom on average, and a compound carries its elements' errors in proportion.", "The states at the Fermi level are averaged over about 0.1 eV.", "A label such as Pt1 counts that element's sites, in the structure's order.", "The formation energy is relative to fcc Pd (ferromagnetic in r²SCAN, unlike the real metal; the moments lower that metal by about 10 meV per Pd atom) and fcc Pt."], "caution": "Some of these results are doubtful; see the notes after them.", "structure": {"cell": {"a": 5.571, "b": 7.857, "c": 2.773}, "sites": [["Pd", "2a", 0, 0, 0], ["Pt", "2b", 0.5, 0, 0], ["Pt", "4f", 0.25, 0.25, 0.5]], "relaxed_in": "r²SCAN", "before_relaxation": {"source": "a calculated one from the Alexandria database", "space_group": "Cmmm", "cell": {"a": 5.597, "b": 7.94, "c": 2.798}, "sites": [["Pd", "2a", 0, 0, 0], ["Pt", "2b", 0.5, 0, 0], ["Pt", "4f", 0.25, 0.25, 0.5]]}}, "values": {"formation_energy_eV_per_atom": -0.03, "energy_above_hull_meV_per_atom": 0, "cohesive_energy_eV_per_atom": 5.32, "band_gap_eV": 0.0, "states_at_fermi_level_per_eV_per_atom": 1.71, "unenhanced_sommerfeld_coefficient_mJ_per_K2_per_mol_of_atoms": 4.03, "density_g_per_cm3": 18.93, "volume_Å3_per_atom": 15.17, "magnetic_order": "ferromagnetic", "kind_of_order_is_decided_in_this_method": false, "net_moment_μB_per_formula_unit": 0.71, "formation_energy_with_spin_orbit_eV_per_atom": -0.033, "band_gap_with_spin_orbit_eV": 0.0, "dimensions_of_bonding": 3, "is_polar": false, "nearest_neighbours_Å": {"Pd–Pd": 2.77, "Pt–Pt": 2.77}, "neighbours": {"Pd": "2 Pd at 2.77 Å and 10 Pt (8 at 2.78 and 2 at 2.79 Å) [cuboctahedron]", "Pt1": "10 Pt (2 at 2.77 and 8 at 2.78 Å) and 2 Pd at 2.79 Å [cuboctahedron]", "Pt2": "8 Pt (2 at 2.77, 4 at 2.78 and 2 at 2.79 Å) and 4 Pd at 2.78 Å [cuboctahedron]"}, "lowest_mixture_of_other_formulas": [{"formula": "Pd3Pt5", "space_group": "R-3m", "share_of_atoms": 0.5, "formation_energy_eV_per_atom": -0.036, "structure_is_from": "Alexandria"}, {"formula": "PdPt7", "space_group": "Fm-3m", "share_of_atoms": 0.5, "formation_energy_eV_per_atom": -0.015, "structure_is_from": "OQMD"}], "energy_above_that_mixture_meV_per_atom": -5}, "notes_on_the_results": {"notes": ["Another structure of this formula, one built by analogy with a form of NiPt₃, in space group Pm-3m, lies 1 meV per atom above the crystal, which counts as a tie, and has nearly the same volume.", "The relaxed crystal is itself among the listed phases, one from Alexandria.", "The magnetic order is undecided, since the lowest states are too close to rank with confidence. DFT often gives a metal weak moments that the real one lacks, so this one's may not be real.", "Its states at the Fermi level have no value with spin–orbit coupling, since the ground state and the further runs with it and without it don't all have the same net moment, which may or may not be the coupling's doing.", "The moments vanish in a run with spin–orbit coupling, so the magnetic order that is given may exist only without it."]}, "run_times": {"relaxation_and_ground_state": ["The learned potential PET-MAD, first guess at the structure, which DFT may not use (4 atoms): 14 s on 4 vCPUs (AMD EPYC).", "r²SCAN single point, 21 runs: from 7 s (4 atoms, 540 k-points, light settings) to 29 s (8 atoms, 300 k-points, spin-polarised, light settings) on 4 vCPUs (Intel Xeon), summing to 6.6 min.", "r²SCAN relaxation, 4 runs (4 atoms): from 5 s (600 k-points, spin-polarised, 4 steps) to 63 s (3,264 k-points, spin-polarised, 5 steps) on 16 vCPUs, summing to 89 s.", "r²SCAN single point with band energies (4 atoms, 3,264 k-points, bands at 520 k-points, spin-polarised): 49 s on 16 vCPUs (Intel Xeon).", "r²SCAN single point with density of states (4 atoms, 2,662 k-points, spin-polarised): 12 s on 16 vCPUs (AMD EPYC).", "r²SCAN+SOC single point with density of states, 2 runs (4 atoms, 2,662 k-points): 56 to 89 s each on 16 vCPUs (Intel Xeon).", "r²SCAN+SOC single point with density of states (4 atoms, 2,662 k-points): 5.2 min on 16 vCPUs (AMD EPYC).", "Together these used 3.2 vCPU-hours."]}}